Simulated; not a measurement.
{"formula": "Ba2Zn3AlSn4", "space_group": "P-4m2", "property": "plasma frequency and Fermi velocity", "method": {"name": "r²SCAN", "program": "The DFT code and BoltzTraP2 26.3.1", "known_error": "In our tests on 28 metals, its plasma frequencies missed the measured ones by 13% in the median and were mostly too high, most of all in the magnets Fe and FeSn, at 1.7 and 2.6 times the measured."}, "notes": ["BoltzTraP2 interpolated the bands from 9744 irreducible k-points. The sums over the Fermi surface are at 300 K, without spin–orbit coupling. The plasma frequency is Drude's, unscreened. All electrons are taken to have one mean free path λ, which isn't calculated. Correlations that make electrons heavier are left out."], "values": {"plasma_frequency_eV": 4.27, "rms_fermi_velocity_1e5_m_per_s": 9.07, "resistivity_times_mean_free_path_1e-16_ohm_m2": 28.8, "lowest_plasma_frequency_eV": 0.83, "highest_plasma_frequency_eV": 5.19, "resistivity_times_mean_free_path_along_best_axis_1e-16_ohm_m2": 19.6, "resistivity_times_mean_free_path_along_worst_axis_1e-16_ohm_m2": 395}, "structure": {"cell": {"a": 4.812, "c": 11.227}, "sites": [["Ba", "2g", 0, 0.5, 0.248], ["Zn", "1a", 0, 0, 0], ["Zn", "2g", 0, 0.5, 0.6305], ["Al", "1b", 0.5, 0.5, 0], ["Sn", "1c", 0.5, 0.5, 0.5], ["Sn", "1d", 0, 0, 0.5], ["Sn", "2g", 0, 0.5, 0.8704]], "relaxed_in": "r²SCAN", "starting_structure": "a calculated one from the Alexandria database"}, "ground_state": {"method": "r²SCAN", "program": "dft", "energy_above_hull_meV_per_atom": 8, "magnetic_order": "none"}, "notes_on_the_results": {"notes": ["The plasma frequency is 5.19 eV in the ab plane and 0.83 along c, with a root mean square of 4.27. On their own k-mesh, these sums have 0.22 states per eV and atom at the Fermi level.", "The resistivity times λ is 19.6 × 10⁻¹⁶ Ω m² in the ab plane and 395 along c, with a harmonic mean of 28.8."]}, "run_times": {"this_property": ["r²SCAN single point with band energies (10 atoms, 192 k-points, bands at 40 k-points): 23 s on 4 vCPUs (AMD EPYC).", "r²SCAN single point with band energies, 16 runs (10 atoms, 192 k-points): from 14 s (bands at 90 k-points) to 87 s (bands at 2,436 k-points) on 16 vCPUs (AMD EPYC), summing to 12 min.", "BoltzTraP2, band interpolation and Boltzmann transport, 5 runs (10 atoms, 6 bands): from 4 s (40 irreducible k-points) to 14 s (1,350 irreducible k-points) on 4 vCPUs (AMD EPYC), summing to 39 s.", "BoltzTraP2, band interpolation and Boltzmann transport, 2 runs (10 atoms, 6 bands): 66 s (3,570 irreducible k-points) and 7.6 min (9,744 irreducible k-points) on 32 vCPUs (AMD EPYC).", "Together these used 7.9 vCPU-hours."]}}